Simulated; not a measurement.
{"formula": "BiCl3", "space_group": "Pnma", "property": "spin–orbit splittings at the band edges", "method": {"name": "r²SCAN with spin–orbit coupling", "program": "dft", "known_error": "In our tests on 11 semiconductors with no atom heavier than tellurium, r²SCAN's split-off energies were typically 5% under the measured ones (in Carrier and Wei, arXiv:cond-mat/0403409), while its gaps are usually too narrow, and its spin splittings have had only one test against measurement (Sakano et al., arXiv:1205.3005)."}, "notes": ["The bands, and so the gap, were made self-consistent with spin–orbit coupling, with no atom moved.", "The crystal has an inversion, which with time reversal keeps every level twofold, so no band's spins are split.", "Coordinates of k are in the reciprocal axes of the conventional cell.", "The remaining notes are on the crystal's structure and ground state.", "A measured crystal that otherwise matches it is reported with a distortion to a lower symmetry, which the calculated one lacks.", "A real form can lie above another if it is made at high pressure or temperature. DFT can also misrank two forms, as r²SCAN puts rutile above anatase, and hcp Co above bcc.", "Without spin–orbit coupling, the gap in r²SCAN+rVV10 of a compound of Pb, Bi or Po can be far wider than the real one, as it is in PbTe and Bi₂Te₃.", "With spin–orbit coupling a gap in r²SCAN+rVV10 is usually too narrow, so it needn't be nearer the real one than the gap without."], "caution": "The crystal's structure or ground state is in some doubt; see the notes after the results.", "structure": {"cell": {"a": 7.525, "b": 8.826, "c": 6.256}, "sites": [["Bi", "4c", 0.07, 0.25, 0.0145], ["Cl", "4c", 0.4545, 0.25, 0.8638], ["Cl", "8d", 0.1757, 0.5619, 0.8569]], "relaxed_in": "r²SCAN+rVV10", "starting_structure": "a measured one from the Crystallography Open Database"}, "values": {"r²SCAN_gap_without_the_coupling_eV": 3.68, "r²SCAN_gap_with_the_coupling_eV": 2.93, "valence_top_at": "near k = (0.27, 0.4, 0)", "conduction_bottom_at": "Γ", "valence_spin_splitting_meV": 0, "valence_spin_splitting_coefficient_α_eV_Å": 0, "conduction_spin_splitting_meV": 0, "conduction_spin_splitting_coefficient_α_eV_Å": 0}, "ground_state": {"method": "r²SCAN+rVV10", "program": "dft", "energy_above_hull_meV_per_atom": 10, "magnetic_order": "none"}, "notes_on_the_results": {"notes": ["Without the coupling, neither edge is a threefold level that lies clear of the other bands, so no split-off energy is given.", "The remaining notes are on the crystal's structure and ground state.", "Its volume ends 6% smaller than in the measured structure from which it began, which is beyond the usual error.", "The crystal's relaxation began in space group Pna2_1 with 16 atoms in the primitive cell, and ended within 0.03 Å of the higher symmetry of space group Pnma.", "The crystal lies 10 meV per atom above another structure of this formula, one from our own calculations in space group Cmc2_1."]}, "run_times": {"this_property": ["r²SCAN single point, 2 runs (16 atoms): 13 s (24 k-points) and 35 s (96 k-points) on 4 vCPUs (Intel Xeon).", "r²SCAN single point with band energies, 3 runs (16 atoms, 24 k-points): from 10 s (bands at 10 k-points) to 77 s (bands at 59 k-points) on 4 vCPUs, summing to 1.8 min.", "r²SCAN single point with band energies (16 atoms, 24 k-points, bands at 44 k-points): 9 s on 16 vCPUs (AMD EPYC).", "r²SCAN+SOC single point with band energies (16 atoms, 24 k-points, with a search for the band edges over many further k-points): 19 s on 16 vCPUs (AMD EPYC).", "Together these used 18 vCPU-minutes."]}}